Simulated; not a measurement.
{"formula": "BiGa3(BO3)4", "space_group": "R32", "property": "Bader charges", "method": {"name": "r²SCAN, with Bader's analysis of the density", "program": "our DFT code", "known_error": "In our tests on over 100 crystals, our DFT code's and VASP's mean charges of an element differed by 0.01 e in the median, and by about 0.3 e at most, in perchlorates, where our DFT code's match a calculation with all the electrons."}, "notes": ["A Bader charge is not an oxidation state: in a salt it's usually smaller, and in an alloy it also counts how the atoms share the space.", "Our own script averages the atoms' charges, and gives any maximum of the density on a bond between two like atoms of a non-metal or metalloid to those atoms.", "The values leave out spin–orbit coupling.", "The remaining notes are on the crystal's structure and ground state.", "With spin–orbit coupling a gap in r²SCAN is usually too narrow, so it needn't be nearer the real one than the gap without."], "structure": {"cell": {"a": 9.512, "c": 7.479}, "sites": [["Bi", "3a", 0, 0, 0], ["Ga", "9d", 0.5529, 0, 0], ["B", "3b", 0, 0, 0.5], ["B", "9e", 0.4455, 0, 0.5], ["O", "9e", 0.5905, 0, 0.5], ["O", "9e", 0.8545, 0, 0.5], ["O", "18f", 0.0285, 0.2165, 0.1867]], "relaxed_in": "r²SCAN", "starting_structure": "a calculated one from the Alexandria database"}, "values": {"mean_charges_e": {"Bi": 2.09, "Ga": 2.09, "B": 2.43, "O": -1.51}, "mean_basin_volumes_Å3": {"Bi": 16.6, "Ga": 6.9, "B": 1.4, "O": 12.7}}, "ground_state": {"method": "r²SCAN", "program": "our DFT code", "energy_above_hull_meV_per_atom": 8, "magnetic_order": "none"}, "notes_on_the_results": {"notes": ["The remaining notes are on the crystal's structure and ground state.", "Without spin–orbit coupling, a wide gap in r²SCAN of an oxide of Bi is typically within about 10% of the measured edge of absorption."]}, "run_times": {"this_property": ["Our DFT code, r²SCAN single point with Bader charges (20 atoms, 6×6×6 k-mesh): 33 s on 4 vCPUs (AMD EPYC)."]}}